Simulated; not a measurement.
{"formula": "YPd3Pt2", "space_group": "R-3m", "property": "electric field gradients and quadrupole couplings", "method": {"name": "r²SCAN", "program": "our DFT code", "known_error": "In our tests on 74 crystals, 83 quadrupole couplings of various elements lay typically 10% from the measured ones, and within 25% four times in five, though small ones can be far off."}, "notes": ["The gradients are for atoms at rest. Vzz is the tensor's principal value of largest size. A coupling is the size of eQVzz/h, for the isotope's tabulated quadrupole moment Q (Stone, IAEA, INDC(NDS)-0833, 2021). A site's number counts its element's sites in the structure's order. The gradients are calculated with harder PAW data than usual, which can change the gradients at elements other than Pt by about a tenth.", "Spin–orbit coupling is left out, which can move the gradients at and beside Pt. In our tests it moved some heavy elements' by next to nothing, and Bi's in Bi₂Se₃ by over half."], "caution": "Some of these results are doubtful; see the notes after them.", "values": {"sites": {"Y": {"Vzz_1e21_V_per_m2": -2.06, "asymmetry": 0.0}, "Pd": {"Vzz_1e21_V_per_m2": 9.77, "asymmetry": 0.47, "isotope": "105Pd", "quadrupole_coupling_size_MHz": 156, "highest_NQR_line_MHz": 45.0}}}, "structure": {"cell": {"a": 5.662, "c": 21.319}, "sites": [["Y", "6c", 0, 0, 0.2192], ["Pd", "18h", 0.1636, 0.8364, 0.5574], ["Pt", "3a", 0, 0, 0], ["Pt", "9e", 0.5, 0, 0]], "relaxed_in": "r²SCAN", "starting_structure": "a calculated one from the Alexandria database"}, "ground_state": {"method": "r²SCAN", "program": "our DFT code", "energy_above_hull_meV_per_atom": 57, "magnetic_order": "none"}, "notes_on_the_results": {"notes": ["At Pt1, a coarser mesh of k-points changes the gradient by 11%.", "By Löwdin's projections, Pt1's d orbitals hold 8.95 electrons, and dxy + dx²−y² − (dxz + dyz)/2 − dz² is −0.12, with z along the axis of Vzz; Pt2's d orbitals hold 9.03 electrons, and dxy + dx²−y² − (dxz + dyz)/2 − dz² is −0.12, with z along the axis of Vzz. These counts move charge from anions to cations, so they compare only between sites with like neighbours, and to about 0.03 electron. A positive imbalance makes Vzz more positive, but uneven p orbitals, which aren't counted, often outweigh it.", "The gradient at Pd, Pt1 and Pt2 is what is left of large parts that cancel. In our repeats of gradients over 0.3 × 10²¹ V/m² that passed our other checks, our DFT code's and VASP's sizes differed by over a quarter at 3 of 36 sites of Pd and 12 of 55 of Pt.", "At Y and Pd, a coarser mesh of k-points may change the gradient by up to a quarter, or by 0.04 × 10²¹ V/m² where it is small."]}, "run_times": {"this_property": ["Our DFT code, r²SCAN single point with electric field gradients (12 atoms, 1,323 k-points, 800 eV cutoff): 50 s on 16 vCPUs (Intel Xeon).", "Our DFT code, r²SCAN single point with electric field gradients (12 atoms, 500 k-points, 800 eV cutoff): 85 s on 4 vCPUs (Intel Xeon).", "Our DFT code, r²SCAN single point (12 atoms, 500 k-points): 60 s on 4 vCPUs (Intel Xeon).", "Together these used 23 vCPU-minutes."]}}